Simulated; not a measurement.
{"formula": "Na2LiUCl6", "space_group": "R3", "property": "effective masses", "method": {"name": "r²SCAN+U without spin–orbit coupling or phonons, as the bare bands' conductivity masses, averaged over each edge's carriers at 300 K", "program": "The DFT code and BoltzTraP2 26.3.1"}, "notes": ["A carrier's mass is the harmonic mean over directions.", "The distance to the next band is the least at one k-point, among the states within 0.1 eV of the edge.", "A density-of-states mass is that of one band with both spins which would hold as many carriers.", "The moments are held in their order, which a real crystal may have lost at 300 K. Another order, even of nearly the same energy, can halve or double a heavy mass.", "Values are capped at 50 mₑ. A heavier mass is only rough, and the interpolation's noise can make it far too light.", "These masses can depend strongly on the U, and with the same U two codes differed by a quarter in one of our tests. Real carriers in such a crystal may hop as small polarons, which are left out.", "In reality an actinide's 5f bands are much changed by spin–orbit coupling and by correlation, which are left out, so the figures for any edge that is made of them are only a rough guide.", "Coordinates of k are in the reciprocal axes of the conventional cell.", "The remaining notes are on the crystal's structure and ground state.", "The ground state's moments on uranium are the spins alone, without the orbital moments that spin–orbit coupling brings. The real moments on uranium, and their order, may be quite different, or they may vanish.", "In our tests on UO₂, CeO₂ and CeF₃, the gap in r²SCAN+U was about 1 to 3 eV too narrow (against the measured gaps in Chen and Kaltsoyannis, J. Phys. Chem. C 126, 11426, 2022; Lukens et al., Chemical Science, 2023; and Itoh et al., Journal of Luminescence, 2009).", "With spin–orbit coupling a gap in r²SCAN+U is usually too narrow, so it needn't be nearer the real one than the gap without.", "r²SCAN+U can choose the wrong magnetic order, or give one to a crystal that really has none."], "caution": "Some of these results are doubtful; see the notes after them.", "values": {"electron_mass_mₑ": "over 50", "electron_masses_by_direction_mₑ": {"in the ab plane": "over 50", "along c": "over 50"}, "electron_density_of_states_mass_mₑ": 17, "effective_density_of_conduction_states_at_300_K_per_cm3": 1.8e+21, "conduction_bottom_at": "zone-boundary point k = (0.5, 0, 0.5)", "distance_to_the_next_conduction_band_of_its_spin_eV": 0.03, "distance_to_the_conduction_bottom_of_the_other_spin_eV": 0.46, "hole_mass_mₑ": "over 50", "hole_masses_by_direction_mₑ": {"in the ab plane": "over 50", "along c": "over 50"}, "hole_density_of_states_mass_mₑ": 38, "effective_density_of_valence_states_at_300_K_per_cm3": 5.9e+21, "valence_top_at": "zone-boundary point k = (0.5, 0, 0.5)", "distance_to_the_next_valence_band_of_its_spin_eV": 0.0, "distance_to_the_valence_top_of_the_other_spin_eV": "over 3"}, "structure": {"cell": {"a": 6.923, "c": 18.598}, "sites": [["Na", "3a", 0, 0, 0], ["Na", "3a", 0, 0, 0.4981], ["Li", "3a", 0, 0, 0.2031], ["U", "3a", 0, 0, 0.6984], ["Cl", "9b", 0.0343, 0.691, 0.2695], ["Cl", "9b", 0.0425, 0.3625, 0.7732]], "relaxed_in": "r²SCAN+U (U = 1 eV on uranium)", "starting_structure": "a calculated one from the Alexandria database"}, "ground_state": {"method": "r²SCAN+U", "program": "dft", "energy_above_hull_meV_per_atom": 49, "magnetic_order": "ferromagnetic", "kind_of_order_is_decided_in_this_method": false}, "notes_on_the_results": {"notes": ["Electrons, whose edge lies at the zone-boundary point k = (0.5, 0, 0.5): 64 mₑ in the ab plane and 87 along c, with a harmonic mean of 70. Their density-of-states mass, that of one band with both spins which would hold as many carriers as all their valleys do, is 17.2 mₑ. At the edge's own wavevector, the next band of its spin lies 0.07 eV higher. Among the states within 0.1 eV of the edge, that vertical distance falls to about 0.03 eV. The other spin's edge lies about 0.46 eV higher.", "Holes, whose edge lies at the zone-boundary point k = (0.5, 0, 0.5): 250 mₑ in the ab plane and 300 along c, with a harmonic mean of 260. Their density-of-states mass, that of one band with both spins which would hold as many carriers as all their valleys do, is 38.0 mₑ. At the edge's own wavevector, the next band of its spin lies 0.02 eV lower. Among the states within 0.1 eV of the edge, that vertical distance falls to zero. The other spin's edge lies about 3.26 eV lower.", "HSE06 puts the conduction bottom at zone-boundary point k = (0, 0.5, 1), so the electrons' masses may differ from these.", "The interpolation failed our checks on a uniform k-mesh of 216 points, so these masses are from one of 729, with any finer points near the band edges.", "The remaining notes are on the crystal's structure and ground state.", "The magnetic order is undecided, since the lowest states are too close to rank with confidence."], "on_the_method": {"known_error": "We have no test on magnets or on bands as narrow as its electrons' and holes', whose masses depend strongly on the functional and the U, and whose real carriers often hop as small polarons."}}, "run_times": {"this_property": ["r²SCAN+U single point with band energies, 10 runs (10 atoms, 200 k-points, spin-polarised): from 14 s (bands at 1 k-point) to 1.9 min (bands at 320 k-points) on 16 vCPUs, summing to 10 min.", "BoltzTraP2, band interpolation and Boltzmann transport, 2 runs (10 atoms, 10 bands): 5 s (158 irreducible k-points) and 6 s (480 irreducible k-points) on 4 vCPUs (AMD EPYC).", "Together these used 2.7 vCPU-hours."]}}